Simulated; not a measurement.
{"formula": "Li4SrN2", "space_group": "I4_1/amd", "property": "band gap under pressure", "method": {"name": "r²SCAN, from cells of slightly less and more volume with the shape and atoms relaxed, at 0 K", "program": "dft", "known_error": "In our tests of r²SCAN on nine mostly stiff crystals without moments, the gap's dE/d ln V was on average 1.0 eV from the measured one and its dE/dP 7 meV per GPa, though a soft crystal's error per GPa can be many times that."}, "notes": ["The remaining notes are on the crystal's structure and ground state.", "The gap in r²SCAN is typically 20 to 30% too narrow, by our tests."], "values": {"gap_slope_with_pressure_meV_per_GPa": 51.6, "gap_slope_with_log_volume_eV": -2.93, "least_direct_gap_slope_with_log_volume_eV": -3.13, "hydrostatic_bulk_modulus_GPa": 56.9}, "structure": {"origin_choice": 2, "cell": {"a": 3.797, "c": 26.859}, "sites": [["Li", "8e", 0, 0.25, 0.3029], ["Li", "8e", 0, 0.25, 0.7711], ["Sr", "4a", 0, 0.75, 0.125], ["N", "8e", 0, 0.25, 0.0567]], "relaxed_in": "r²SCAN", "starting_structure": "a calculated one from the Materials Project"}, "ground_state": {"method": "r²SCAN", "program": "dft", "energy_above_hull_meV_per_atom": 0, "band_gap_eV": 1.33, "magnetic_order": "none"}, "notes_on_the_results": {"notes": ["With 2% less and more volume (steps of 0.02 in ln V), and the shape and atoms relaxed, the pressure changes by +1.18 and −1.09 GPa, which is a bulk modulus of 56.9 GPa. Each 1% of volume changes a by 0.34% and c by 0.31%.", "The r²SCAN gap changes by +59 meV when squeezed and by −58 meV when stretched, so dE/d ln V is −2.93 eV and dE/dP is 51.6 meV per GPa.", "The least direct gap changes by +63 meV when squeezed and by −62 meV when stretched, so its dE/d ln V is −3.13 eV and its dE/dP is 55.0 meV per GPa."]}, "run_times": {"this_property": ["r²SCAN relaxation in a fixed cell, 5 runs (14 atoms, 200 k-points): from 4 s (1 step) to 9 s (4 steps) on 16 vCPUs (AMD EPYC), summing to 34 s.", "r²SCAN single point with band energies, 3 runs (14 atoms, 49 k-points, bands at 29 k-points): 7 to 8 s each on 4 vCPUs (AMD EPYC), summing to 23 s.", "Together these used 11 vCPU-minutes."]}}